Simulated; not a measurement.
{"formula": "Li2MnGeO4", "space_group": "Pmn2_1", "property": "magnetic ground state among collinear orders", "method": {"name": "r²SCAN+U (U = 1.7 eV on Mn)", "program": "dft", "known_error": "On oxides and halides with a U in our tests, it told rightly whether a magnet has a net moment or is an antiferromagnet in 158 of 184, missed measured ordered moments by 0.3 μB on average, and gave an order to 10 of 11 that really have none. Its competing phases and elements may have used any of our builds. Put on one zero, their energies agreed within 0.13 meV per atom in nine of ten, but about one magnetic run in fifty ended in another state."}, "notes": ["The moments are spins alone, and a site's is that within a sphere whose radius is about 0.4 of its atom's shortest bond.", "A label such as O2 counts that element's sites, in the structure's order.", "In our tests on oxides of divalent Mn or Ni, the gap in r²SCAN with a U was mostly too narrow, by up to 1.8 eV."], "caution": "Some of these results are doubtful; see the notes after them.", "structure": {"cell": {"a": 6.464, "b": 5.446, "c": 5.057}, "sites": [["Li", "4b", 0.2497, 0.1691, 0], ["Mn", "2a", 0, 0.3235, 0.4977], ["Ge", "2a", 0, 0.6779, 0.0062], ["O", "2a", 0, 0.3666, 0.9061], ["O", "2a", 0, 0.6819, 0.3548], ["O", "4b", 0.2224, 0.8281, 0.8874]], "relaxed_in": "r²SCAN+U (U = 1.7 eV on Mn)", "starting_structure": "a calculated one from the Materials Project"}, "values": {"magnetic_order": "antiferromagnetic", "kind_of_order_is_decided_in_this_method": true, "net_moment_μB_per_formula_unit": 0.0, "site_moments_μB": {"Mn": [4.07, -4.07], "O2": [0.03, -0.03]}, "list_of_orders": [{"order": "the ground state's order (spins opposed in half of the Mn–Mn pairs at 4.53 Å, half at 5.41 Å, all at 5.45 Å and all at 6.46 Å)", "energy_meV_per_magnetic_atom": -4.1}, {"order": "spins opposed in half of the Mn–Mn pairs at 4.53 Å, half at 5.41 Å, none at 5.45 Å and all at 6.46 Å", "energy_meV_per_magnetic_atom": -3.8}, {"order": "spins opposed in half of the Mn–Mn pairs at 4.53 Å, half at 5.41 Å, all at 5.45 Å and none at 6.46 Å", "energy_meV_per_magnetic_atom": -3.5}, {"order": "spins opposed in half of the Mn–Mn pairs at 4.53 Å, half at 5.41 Å, none at 5.45 Å and none at 6.46 Å", "energy_meV_per_magnetic_atom": -3.2}, {"order": "spins opposed in all of the Mn–Mn pairs at 4.53 Å, all at 5.41 Å, none at 5.45 Å and none at 6.46 Å", "energy_meV_per_magnetic_atom": -1.5}, {"order": "parallel spins", "energy_meV_per_magnetic_atom": 0}]}, "ground_state": {"method": "r²SCAN+U", "program": "dft", "energy_above_hull_meV_per_atom": 0}, "notes_on_the_results": {"notes": ["By their coarse meshes of k-points, the list's energies can be several meV off.", "Spins are opposed in half of the Mn–Mn pairs at 4.53 Å and in all at 5.06 Å. The spins form (111) layers 1.1 to 2.1 Å apart, two up and two down.", "This is the lowest state found from ten collinear starts. The list's distances and energies, per Mn, are from rougher runs with fewer k-points, on the structure relaxed from parallel spins. With the full k-points, and relaxed only where that promised a gain, this state lies 4.1 meV per Mn below parallel spins. Relaxing this order promised next to no gain, so its structure is the one to which the parallel start relaxed. The list leaves out further states, from −1.8 up."]}}